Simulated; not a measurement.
{"property": "XPS core-level shifts at a defect", "host": "Hf₀.₅Zr₀.₅O₂ in hafnia's polar orthorhombic form, with Hf and Zr in alternate (001) planes", "formula": "HfZrO4", "space_group": "Pc", "defect": "C on a site of O next to Ga on a site of Hf", "symbol": "C_O–Ga_Hf(+1)", "charge": 1, "series": ["Core-level shifts of C in Hf₀.₅Zr₀.₅O₂ in hafnia's polar orthorhombic form, with Hf and Zr in alternate (001) planes", "Core-level shifts of Ga in Hf₀.₅Zr₀.₅O₂ in hafnia's polar orthorhombic form, with Hf and Zr in alternate (001) planes", "Core-level shifts of the host's atoms around a guest on a site of O next to Ga on a site of Hf in Hf₀.₅Zr₀.₅O₂ in hafnia's polar orthorhombic form, with Hf and Zr in alternate (001) planes"], "method": "Every value is calculated by DFT, and not measured, in the plane-wave PAW program VASP 6.6.1. The cell has 144 sites, on a lattice from r²SCAN in our DFT code, with one mean-value k-point, a cutoff of 410 eV, a finer grid for the density than usual and the PAW files C, Ga_d_GW, Hf_sv_GW, O and Zr_sv. The start is the lowest state of this charge in an earlier search of many sites, shapes and spins, in r²SCAN and HSE06. Its relaxation is in the meta-GGA r²SCAN, as a closed shell. That state's bonds, charges and core levels are used to choose at most three atoms, within 5.5 Å of the defect. On that structure, r²SCAN, the screened hybrid HSE06 and the GGA PBEsol give each one's binding energy as the difference of two total energies (ΔSCF), without and with a whole core hole. Its electron leaves the cell, the valence electrons relax, and the atoms and the other core electrons are held. The hole has no spin, and there is no spin–orbit coupling. Such an energy holds a constant of the PAW file, so only its shift is given, from a reference in the same supercell. Our own code aligns each cell with the perfect one by its far atoms' core levels, and takes out the potential of a charged defect's images, as Kumagai and Oba's point charges (Phys. Rev. B 89, 195205) in the crystal's calculated static permittivity. Bader charges are from critic2, with the smooth valence density summed in the whole density's basins, so they can differ from all-electron ones. The warm-ups start from neutral atoms' density, which in a charged cell draws a harmless warning from VASP's mixer (BRMIX).", "definitions": "A positive shift is to a higher binding energy. It's that between two peaks of one sample, with one Fermi level, in the limit of few defects. A defect that moves the Fermi level also moves all the peaks together, which isn't counted. A charged defect's own potential is counted, with no screening by free carriers or by a nearby defect of the other sign. The initial-state part is from the Kohn–Sham core level in the ground state, and the screening part is the rest, which is negative where the electrons screen the hole better than at the reference. The final state is the one that an SCF with a closed shell reached, and there are no satellites, widths or intensities. Few atoms lie beside a dilute defect, so a shift doesn't show that its peak could be seen. A small v is a vacancy.", "lab_check": "This method missed its lab check, whose mark was a mean miss of 25%. On 36 shifts of a host's atom with one or two known bonds changed, r²SCAN's mean miss was 0.63 eV, or 56% of the measured shifts' mean size (59% in HSE06 and 52% in PBEsol). Of the 34 that were measured at 0.3 eV or more, it gave 33 the right sign and 1 almost no shift, but it gave the smaller shift of Si–H in silicon the wrong sign. All are lines of O, C, Si, Ge or As, so no metal's line was checked, and none was measured at a lone defect in a bulk crystal. They are of the same bond at a surface, at an interface or in a film, where its strain, screening and charge differ. Our shift was too large in 13 of the 14 where our defect was charged (mostly O–H), and too small in 15 of the 22 where it was neutral. On 6 shifts between two forms of a guest, mostly in heavily doped or implanted samples, r²SCAN's mean miss was 2.55 eV (89%), with every sign right. Most of that miss is from two shifts in SiO₂ between forms of opposite charge, which it made about 2.5 times too large.", "known_error": "In our tests in r²SCAN, a cell about twice as large moved 35 shifts at 16 charged defects by a mean 0.02 eV (1.5% of their mean size) and at most 0.08, and 12 shifts at 6 neutral ones by a mean 0.04 eV (6%) and at most 0.15, at a deep defect in silicon. A cutoff of 600 eV with harder PAW files for the light elements moved 20 shifts by a mean 0.01 eV (0.7%). Like atoms' core levels in the perfect cells differ by up to 0.04 eV, and mostly by under 0.01, so a shift of under 0.1 eV means little. Searching 61 defects again, with three times the random moves, found a lower state at 7 of their 183 stable charges (4%).", "lines": [{"line": "C 1s", "atom": "C1", "which": "the defect's own C", "neighbours_in_r²SCAN": "2 O at 1.46 to 1.50 Å, 1 Ga at 1.93 Å and 2 Zr at 2.36 to 2.79 Å", "Bader_charge_in_r²SCAN_e": 0.12, "against": "the line of C_O(-2) in the same crystal", "shift_eV": {"r²SCAN": 5.72, "HSE06": 5.78, "PBEsol": 5.42}, "agreement_between_methods": "The three methods agree on the sign. They span 0.36 eV, or 6% of their mean size.", "parts_in_r²SCAN_eV": {"initial_state": 5.21, "screening": 0.51}, "alignment_and_images_included_in_r²SCAN_eV": 0.34, "reference_sites_in_r²SCAN": [{"neighbours": "2 Hf at 2.09 to 2.15 Å, 2 Zr at 2.10 to 2.13 Å and 3 O at 2.63 to 2.64 Å", "Bader_charge_e": -1.78}]}, {"line": "Ga 2p", "atom": "Ga2", "which": "the defect's own Ga", "neighbours_in_r²SCAN": "4 O at 1.86 to 2.05 Å and 1 C at 1.93 Å", "Bader_charge_in_r²SCAN_e": 1.75, "against": "the line of Ga_Hf(-1) in the same crystal", "shift_eV": {"r²SCAN": -0.42, "HSE06": -0.46, "PBEsol": -0.34}, "agreement_between_methods": "The three methods agree on the sign. They span 0.12 eV, or 30% of their mean size.", "parts_in_r²SCAN_eV": {"initial_state": -0.14, "screening": -0.28}, "alignment_and_images_included_in_r²SCAN_eV": 0.28, "reference_sites_in_r²SCAN": [{"neighbours": "6 O at 1.95 to 2.25 Å", "Bader_charge_e": 1.98}]}, {"line": "Zr 3d", "atom": "Zr9", "which": "the Zr whose bonds the defect changes most, or one of several such, which is on or near a site of its own, 2.3 Å from the nearest part of the defect", "neighbours_in_r²SCAN": "6 O at 2.03 to 2.27 Å and 1 C at 2.36 Å", "Bader_charge_in_r²SCAN_e": 2.56, "against": "the line of Zr in the perfect crystal", "shift_eV": {"r²SCAN": -0.61, "HSE06": -0.66, "PBEsol": -0.54}, "agreement_between_methods": "The three methods agree on the sign. They span 0.12 eV, or 20% of their mean size.", "parts_in_r²SCAN_eV": {"initial_state": -0.34, "screening": -0.27}, "alignment_and_images_included_in_r²SCAN_eV": 0.07, "reference_sites_in_r²SCAN": [{"neighbours": "7 O at 2.04 to 2.26 Å", "Bader_charge_e": 2.68}]}], "structure_in_r²SCAN": {"shape": "One C lies between the sites, with 2 O at 1.46 to 1.50 Å, 1 Ga at 1.93 Å and 2 Zr at 2.36 to 2.79 Å. One Ga lies 0.48 Å from a 7-fold site of Hf, with 4 O at 1.86 to 2.05 Å and 1 C at 1.93 Å. A 4-fold site of O is empty, 1.50 Å from the C and 2.44 Å from the Ga. Those two atoms are 1.93 Å apart. The empty site of O is of kind 1 of 4, which has 2 Hf at 2.12 to 2.24 Å and 2 Zr at 2.15 to 2.26 Å in the perfect crystal.", "largest_force_eV_per_Å": 0.03, "triplet_above_the_closed_shell_at_this_structure_and_k_point_eV": 2.75, "nearest_and_most_shifted_atoms": {"columns": "atom, x, y and z (Å from the defect's middle), Bader charge (e), and initial-state shift (eV; C 1s, Ga 2p, Hf 4f, O 1s and Zr 3d) from its own site in the perfect crystal, or for one of the defect's own atoms from its reference", "rows": ["C1 0.496 0.024 0.650 +0.12 +5.21", "Ga2 0.416 -0.556 -1.192 +1.75 -0.14", "O3 0.898 -1.140 1.431 -1.25 +1.32", "O4 1.736 0.868 0.664 -1.22 +1.32", "O5 -0.471 -2.151 -1.569 -1.31 +0.21", "O6 2.155 -1.510 -1.517 -1.31 +0.10", "O7 1.549 0.924 -1.993 -1.34 +0.05", "O8 -1.148 0.554 -1.929 -1.35 +0.23", "Zr9 0.253 1.981 1.939 +2.56 -0.34", "Hf10 -2.187 1.979 -0.777 +2.63 +0.07", "O11 -1.562 2.765 1.059 -1.35 +0.31", "Zr12 -2.516 -0.561 1.931 +2.66 +0.04", "O13 -3.294 0.770 0.523 -1.35 +0.10", "O14 -1.121 0.553 3.046 -1.36 +0.19", "O15 -1.570 -2.090 1.010 -1.32 +0.35", "Zr16 2.915 -0.495 1.943 +2.67 +0.13", "Zr17 0.123 -3.123 1.830 +2.69 +0.49", "O18 -3.102 -1.508 3.681 -1.32 +0.32", "Zr19 -2.469 4.537 1.798 +2.69 +0.37"]}, "references": {"C_O(-2)": "One C lies on a 4-fold site of O, with 2 Hf at 2.09 to 2.15 Å, 2 Zr at 2.10 to 2.13 Å and 3 O at 2.63 to 2.64 Å. The site of O that holds C is of kind 1 of 4, which has 2 Hf at 2.12 to 2.24 Å and 2 Zr at 2.15 to 2.26 Å in the perfect crystal.", "Ga_Hf(-1)": "One Ga lies on a 7-fold site of Hf, with 6 O at 1.95 to 2.25 Å."}, "primitive_cell_Å": ["0.0000 5.0511 0.0000", "-0.0077 0.0000 5.0781", "5.2654 0.0000 -0.0080"], "supercell_matrix": [[-2, 1, -1], [1, -2, -1], [-1, -2, 1]], "nearest_image_Å": 12.5}, "run_times": ["r²SCAN relaxation in VASP, with core levels and a triplet's single point, 3 runs (144 atoms): 773 to 1,107 s each on 16 vCPUs (AMD EPYC, Intel Xeon).", "r²SCAN relaxation of the perfect cell in VASP, with core levels (144 atoms): 273 s on 16 vCPUs (Intel Xeon).", "r²SCAN single point in VASP, and its Bader charges in critic2, 4 runs (144 atoms): 282 to 451 s each on 16 vCPUs (AMD EPYC, Intel Xeon).", "r²SCAN single points without a core hole and with each, in VASP, from a semilocal warm-up, 5 runs (144 atoms): 418 to 838 s each on 16 vCPUs (AMD EPYC).", "HSE06 single point without a core hole, in VASP, from a semilocal warm-up, 4 runs (144 atoms): 1,253 to 1,566 s each on 16 vCPUs (AMD EPYC, Intel Xeon).", "HSE06 single point with a core hole, in VASP, from a semilocal warm-up, 10 runs (144 atoms): 961 to 2,026 s each on 16 vCPUs (AMD EPYC, Intel Xeon).", "PBEsol single points without a core hole and with each, in VASP, from a semilocal warm-up, 5 runs (144 atoms): 239 to 1,392 s each on 16 vCPUs (AMD EPYC, Intel Xeon).", "PBEsol single point without a core hole, in VASP, from a semilocal warm-up (144 atoms): 182 s on 16 vCPUs (AMD EPYC)."]}